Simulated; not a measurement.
{"formula": "Ba4RhO", "space_group": "Cmcm", "property": "Bader charges", "method": {"name": "r²SCAN, with Bader's analysis of the density", "program": "our DFT code", "known_error": "In our tests on over 100 crystals, our DFT code's and VASP's mean charges of an element differed by 0.01 e in the median, and by about 0.3 e at most, in perchlorates, where our DFT code's match a calculation with all the electrons."}, "notes": ["A Bader charge is not an oxidation state: in a salt it's usually smaller, and in an alloy it also counts how the atoms share the space.", "Our own script averages the atoms' charges, and gives any maximum of the density on a bond between two like atoms of a non-metal or metalloid to those atoms.", "Electrons between the atoms, as in an electride, count as an atom's unless the density has a maximum there."], "caution": "The crystal's structure or ground state is in some doubt; see the notes after the results.", "structure": {"cell": {"a": 10.803, "b": 7.853, "c": 10.895}, "sites": [["Ba", "8f", 0, 0.2082, 0.0696], ["Ba", "8g", 0.179, 0.6117, 0.25], ["Rh", "4c", 0, 0.9278, 0.25], ["O", "4c", 0, 0.4143, 0.25]], "relaxed_in": "r²SCAN", "starting_structure": "a calculated one from the Alexandria database"}, "values": {"mean_charges_e": {"Ba": 0.86, "Rh": -1.98, "O": -1.47}, "mean_basin_volumes_Å3": {"Ba": 41.4, "Rh": 46.6, "O": 18.9}}, "ground_state": {"method": "r²SCAN", "program": "our DFT code", "energy_above_hull_meV_per_atom": 106, "magnetic_order": "none"}, "notes_on_the_results": {"notes": ["The remaining notes are on the crystal's structure and ground state.", "Another structure of this formula, one from Alexandria in space group P2/m, lies 37 meV per atom below the crystal."]}, "run_times": {"this_property": ["Our DFT code, r²SCAN single point with Bader charges (12 atoms, 240 k-points): 17 s on 16 vCPUs (Intel Xeon)."]}}